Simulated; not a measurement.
{"formula": "Sr2Cu3ZnAs4", "space_group": "P-4m2", "property": "orbital make-up of the electronic states", "method": {"name": "r²SCAN, with Löwdin's projections of the states", "program": "our DFT code", "known_error": "In our tests on 61 crystals, our DFT code and VASP agreed within 0.05 eV on a centre and 1 point on a share nine times in ten, but another choice of orbitals often changes a share by 10 to 60% of itself, and typically moves a centre by 0.1 eV, or by 0.3 for an early metal's d and 0.7 for a metal's p."}, "notes": ["Our DFT code projects the states on free atoms' orbitals, made orthogonal by Löwdin's method, and our own script averages over energy, so counts and shares are approximate.", "A shell's centre is the mean energy of the middle 80% of its filled states, over all its element's atoms, and its marks are the means around their 10% and 90% points. Its count includes its share of the bonds, so a formally empty shell has one too.", "In our tests against measurement (in arXiv:1505.05245 and arXiv:2007.11150), r²SCAN put the d states of Zn and Cd 1.6 to 3.2 eV too high.", "Energies are from the Fermi level, and states are counted down to −12 eV, or −17 for Zn 3d, As 4s and As 4p. A shell may have gaps between its marks, so its centre is a mean and needn't be a level. Weight in a distant band can pull a mark far out, and the centre too.", "Densities of states are of both spins, and are converged to about 5%, except beside narrow peaks and in dips. Those at the Fermi level are averaged over about 0.1 eV, so beside a steep edge they take in its tail.", "The rest of the states lies in shells that aren't named, such as most elements' outer s, or in no orbital, as between the atoms. Most metals' empty p shells aren't projected on, so their neighbours' counts and shares take in part of that weight.", "The empty d shell of Sr is projected on for the shares, and not for the counts.", "The d shell of Sr is wide enough to take in part of the neighbours' states, so its weight at the Fermi level can be too high."], "structure": {"cell": {"a": 4.326, "c": 10.204}, "sites": [["Sr", "2g", 0, 0.5, 0.2556], ["Cu", "1a", 0, 0, 0], ["Cu", "2g", 0, 0.5, 0.6214], ["Zn", "1b", 0.5, 0.5, 0], ["As", "1c", 0.5, 0.5, 0.5], ["As", "1d", 0, 0, 0.5], ["As", "2g", 0, 0.5, 0.8622]], "relaxed_in": "r²SCAN", "starting_structure": "a calculated one from the Alexandria database"}, "values": {"filled_shells": {"Cu 3d": {"electrons_per_atom": 9.8, "centre_eV": -3.2, "lower_mark_eV": -4.4, "upper_mark_eV": -1.9}, "Zn 3d": {"electrons_per_atom": 10.0, "centre_eV": -7.98, "lower_mark_eV": -8.1, "upper_mark_eV": -7.8}, "As 4s": {"electrons_per_atom": 1.8, "centre_eV": -11.3, "lower_mark_eV": -12.7, "upper_mark_eV": -5.6}, "As 4p": {"electrons_per_atom": 4.3, "centre_eV": -3.5, "lower_mark_eV": -6.1, "upper_mark_eV": -0.9}}, "states_at_the_fermi_level_per_eV_per_atom": 0.14, "mean_states_per_eV_per_atom_in_ranges_from_the_fermi_level": {"−1.5 to 0 eV": 0.35, "−0.3 to 0 eV": 0.2, "0 to 0.3 eV": 0.11, "0 to 1.5 eV": 0.16}, "shares_at_the_fermi_level_percent": {"As 4p": 58, "Cu 3d": 19, "Sr 4d": 10, "As 4s": 6, "the rest": 7}, "states_at_the_fermi_level_per_eV_per_atom_of_its_element": {"Sr 4d": 0.068, "Cu 3d": 0.085, "Zn 3d": 0.003, "As 4s": 0.021, "As 4p": 0.2}}, "ground_state": {"method": "r²SCAN", "program": "our DFT code", "energy_above_hull_meV_per_atom": 25, "magnetic_order": "none"}, "notes_on_the_results": {"notes": ["Within 1.5 eV of the Fermi level the density of states, per eV and atom and averaged over about 0.1 eV, is highest (0.50) at the lower end of that range. Within 1.5 eV of the Fermi level it is lowest (0.10) at +0.75 eV."]}, "run_times": {"this_property": ["Our DFT code, r²SCAN single point with density of states, 2 runs (10 atoms, 256 k-points, 1,575-point k-mesh for the density of states): 29 to 37 s each on 16 vCPUs (AMD EPYC).", "Of these, the runs added for the analysis of the shells (methods run: r²SCAN) used 7.7 vCPU-minutes.", "Of these, the runs added for the analysis of the Fermi level (methods run: r²SCAN) used 9.9 vCPU-minutes.", "A calculation may also rest on runs that weren't added for it."]}}